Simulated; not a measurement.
{"formula": "Ga(NO2)(NO3)4", "space_group": "I-4", "property": "band gap", "method": {"name": "HSE06, without phonons or spin–orbit coupling, but for the values that name the coupling", "program": "dft", "known_error": ""}, "notes": ["Coordinates of k are in the reciprocal axes of the conventional cell.", "The remaining notes are on the crystal's structure and ground state.", "A real form can lie above another if it is made at high pressure or temperature. DFT can also misrank two forms, as r²SCAN puts rutile above anatase, and hcp Co above bcc."], "values": {"band_gap_eV": 3.83, "gap_type": "indirect, but nearly direct", "valence_top_at": "zone-boundary point k = (1, 0, 0)", "conduction_bottom_at": "Γ", "least_direct_gap_eV": 3.86, "least_direct_gap_at": "zone-boundary point k = (1, 0, 0)", "band_gap_with_spin_orbit_eV": 3.81}, "structure": {"cell": {"a": 9.144, "c": 5.749}, "sites": [["Ga", "2a", 0, 0, 0], ["N", "2c", 0, 0.5, 0.25], ["N", "8g", 0.1613, 0.1591, 0.2965], ["O", "4f", 0, 0.5, 0.0558], ["O", "8g", 0.0357, 0.1682, 0.1781], ["O", "8g", 0.0398, 0.7776, 0.6978], ["O", "8g", 0.2025, 0.271, 0.387]], "relaxed_in": "r²SCAN+rVV10", "starting_structure": "a measured one from the Crystallography Open Database"}, "ground_state": {"method": "r²SCAN+rVV10", "program": "dft", "energy_above_hull_meV_per_atom": 6, "band_gap_eV": 2.27, "magnetic_order": "none"}, "notes_on_the_results": {"notes": ["The gap with spin–orbit coupling is HSE06's, less the 0.02 eV that the coupling takes from the gap in r²SCAN on this structure.", "The remaining notes are on the crystal's structure and ground state.", "Its volume ends 9% smaller than in the measured structure from which it began. The calculation leaves out thermal and zero-point expansion.", "The crystal lies 6 meV per atom above another structure of this formula, a measured one (COD 4321398) in space group C2."]}, "run_times": {"this_property": ["HSE06 single point with band energies (20 atoms, 45 k-points, bands at 4 k-points): 43 s on 16 vCPUs (Intel Xeon).", "r²SCAN single point (20 atoms, 45 k-points): 6 s on 4 vCPUs (Intel Xeon 6975P-C).", "r²SCAN single point (20 atoms, 160 k-points): 7 s on 16 vCPUs (Intel Xeon).", "r²SCAN single point with band energies (20 atoms, 45 k-points, bands at 42 k-points): 13 s on 4 vCPUs (Intel Xeon 6975P-C).", "r²SCAN single point with band energies (20 atoms, 45 k-points, bands at 6 k-points): 5 s on 16 vCPUs (AMD EPYC).", "r²SCAN+SOC single point with band energies (20 atoms, 45 k-points, with a search for the band edges over many further k-points): 40 s on 16 vCPUs (Intel Xeon).", "Together these used 27 vCPU-minutes.", "Of these, the runs added for a study of the band edges with spin–orbit coupling (methods run: r²SCAN, r²SCAN+SOC) used 15 vCPU-minutes.", "A calculation may also rest on runs that weren't added for it."]}}